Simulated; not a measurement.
{"formula": "GdY15O24", "space_group": "C2", "property": "electronic permittivity and Born charges", "method": {"name": "HSE06 perturbation theory, with the ions held, on the structure from r²SCAN, in its magnetic order", "program": "dft", "known_error": "In our tests of HSE06 on 15 magnetic insulators, beside four in which it gave no value or didn't finish, the electronic permittivity was typically 6% from the measured one, and no crystal's mean error was much over 10%, except in two compounds of Eu, whose values were 20 and 51% too high."}, "notes": ["The indices and the reflectance, at normal incidence, hold well below the gap and above the vibrations, and the polarisability is by Clausius and Mossotti's relation. A single permittivity is a mean over directions, and the single index and the reflectance follow from the mean electronic permittivity. The principal indices are listed lowest first, and the birefringence is their spread.", "Tensors have x along a and y in the plane of a and b, and a Born tensor is that of the atom at its site's listed position, with a row for each direction of the field. An element's sites are numbered in the structure's order.", "The structure's stability wasn't tested in HSE06.", "The remaining notes are on the crystal's structure and ground state.", "The gap in r²SCAN is typically 20 to 30% too narrow, by our tests.", "r²SCAN can choose the wrong magnetic order, or give one to a crystal that really has none."], "caution": "The crystal's structure or ground state is in some doubt; see the notes after the results.", "values": {"electronic_permittivity": 3.52, "refractive_index": 1.88, "principal_refractive_indices": [1.876, 1.876, 1.877], "birefringence": 0.001, "reflectance_below_the_gap": 0.093, "electronic_polarisability_Å3_per_formula_unit": 65.3, "electronic_permittivity_tensor": [[3.52, 0, 0], [0, 3.52, 0], [0, 0, 3.52]], "born_charges_e": [{"site": "Gd", "mean": 3.68, "tensor": [[3.37, 0, 0.19], [0, 3.53, 0], [0.14, 0, 4.12]]}, {"site": "Y1", "mean": 3.59, "tensor": [[4.0, 0, 0.13], [0, 3.45, 0], [0.18, 0, 3.32]]}, {"site": "Y2", "mean": 3.59, "tensor": [[4.02, 0, 0.13], [0, 3.46, 0], [0.18, 0, 3.3]]}, {"site": "Y3", "mean": 3.59, "tensor": [[3.31, 0, 0.17], [0, 3.45, 0], [0.13, 0, 4.01]]}, {"site": "Y4", "mean": 3.59, "tensor": [[3.63, 0.28, -0.19], [0.24, 3.51, -0.24], [-0.19, -0.27, 3.64]]}, {"site": "Y5", "mean": 3.6, "tensor": [[3.64, -0.26, -0.18], [-0.21, 3.51, 0.22], [-0.19, 0.25, 3.64]]}, {"site": "Y6", "mean": 3.73, "tensor": [[4.16, -0.02, 0.02], [0.05, 3.73, -0.6], [-0.01, -0.59, 3.29]]}, {"site": "Y7", "mean": 3.6, "tensor": [[3.48, -0.23, 0.03], [-0.26, 3.8, -0.26], [0.03, -0.23, 3.51]]}, {"site": "Y8", "mean": 3.6, "tensor": [[3.5, 0.25, 0.02], [0.26, 3.82, 0.26], [0.02, 0.23, 3.47]]}, {"site": "Y9", "mean": 3.72, "tensor": [[3.29, -0.62, -0.01], [-0.61, 3.73, 0.01], [0.03, -0.05, 4.15]]}, {"site": "O1", "mean": -2.42, "tensor": [[-2.26, -0.03, 0.01], [0, -2.66, -0.24], [0.04, -0.33, -2.33]]}, {"site": "O2", "mean": -2.42, "tensor": [[-2.34, 0.32, 0.04], [0.24, -2.66, -0.01], [0.01, 0.02, -2.25]]}, {"site": "O3", "mean": -2.42, "tensor": [[-2.33, -0.33, 0.04], [-0.24, -2.66, 0.01], [0, -0.02, -2.27]]}, {"site": "O4", "mean": -2.44, "tensor": [[-2.26, 0.03, 0.01], [-0.01, -2.7, 0.3], [0.04, 0.39, -2.37]]}, {"site": "O5", "mean": -2.42, "tensor": [[-2.26, -0.08, -0.14], [-0.13, -2.32, -0.18], [-0.24, -0.17, -2.68]]}, {"site": "O6", "mean": -2.42, "tensor": [[-2.26, 0.09, -0.15], [0.14, -2.32, 0.17], [-0.23, 0.16, -2.67]]}, {"site": "O7", "mean": -2.42, "tensor": [[-2.67, -0.16, -0.23], [-0.16, -2.32, -0.14], [-0.15, -0.09, -2.26]]}, {"site": "O8", "mean": -2.43, "tensor": [[-2.65, 0.17, -0.23], [0.18, -2.33, 0.1], [-0.15, 0.05, -2.31]]}, {"site": "O9", "mean": -2.41, "tensor": [[-2.29, 0.09, 0.15], [0.13, -2.27, -0.22], [0.19, -0.13, -2.67]]}, {"site": "O10", "mean": -2.42, "tensor": [[-2.29, -0.1, 0.15], [-0.14, -2.28, 0.21], [0.19, 0.14, -2.7]]}, {"site": "O11", "mean": -2.42, "tensor": [[-2.68, -0.13, 0.18], [-0.21, -2.27, 0.15], [0.15, 0.11, -2.3]]}, {"site": "O12", "mean": -2.43, "tensor": [[-2.74, 0.1, 0.18], [0.18, -2.27, -0.15], [0.14, -0.11, -2.28]]}]}, "structure": {"cell": {"a": 15.011, "b": 10.625, "c": 10.62, "beta": 134.96}, "sites": [["Gd", "2a", 0, -0.0004, 0], ["Y", "2a", 0, 0.5005, 0], ["Y", "2b", 0, 0.4352, 0.5], ["Y", "2b", 0, 0.9353, 0.5], ["Y", "4c", 0.0329, 0.2183, 0.7827], ["Y", "4c", 0.0325, 0.7172, 0.283], ["Y", "4c", 0.2494, 0.2171, 0.7489], ["Y", "4c", 0.2494, 0.4675, 0.5315], ["Y", "4c", 0.2498, 0.4679, 0.0327], ["Y", "4c", 0.2496, 0.7183, 0.7494], ["O", "4c", 0.1091, 0.0878, 0.7074], ["O", "4c", 0.1093, 0.3479, 0.0111], ["O", "4c", 0.1092, 0.5879, 0.5111], ["O", "4c", 0.1108, 0.8459, 0.2106], ["O", "4c", 0.1194, 0.3164, 0.4789], ["O", "4c", 0.1202, 0.6197, 0.9797], ["O", "4c", 0.12, 0.8165, 0.7607], ["O", "4c", 0.1213, 0.1201, 0.264], ["O", "4c", 0.1521, 0.3586, 0.7819], ["O", "4c", 0.1514, 0.5764, 0.2813], ["O", "4c", 0.1515, 0.8585, 0.5218], ["O", "4c", 0.1532, 0.0789, 0.0223]], "relaxed_in": "r²SCAN", "starting_structure": "a guess, made by putting other elements into another crystal's structure, and relaxing or resizing it with learned potentials"}, "ground_state": {"method": "r²SCAN", "program": "dft", "energy_above_hull_meV_per_atom": 0, "magnetic_order": "ferromagnetic", "kind_of_order_is_decided_in_this_method": false}, "notes_on_the_results": {"notes": ["The remaining notes are on the crystal's structure and ground state.", "The magnetic order is undecided, since the lowest states are too close to rank with confidence. The spins lie 9.2 Å or more apart and hardly couple, so they would be paramagnetic at all but the lowest temperatures."]}, "run_times": {"this_property": ["HSE06 single point (40 atoms, 4 k-points, spin-polarised): 2.5 min on 16 vCPUs (AMD EPYC).", "HSE06 DFPT permittivity and Born charges with their ground state (40 atoms, 4 k-points, spin-polarised): 24 min on 32 vCPUs (Intel Xeon).", "Together these used 13 vCPU-hours."]}}